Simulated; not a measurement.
{"formula": "C26H18N4", "space_group": "P-1", "property": "band gap under pressure", "method": {"name": "r²SCAN+rVV10, from cells of slightly less and more volume with the shape and atoms relaxed, at 0 K", "program": "dft", "known_error": "In our tests of r²SCAN on nine mostly stiff crystals without moments, the gap's dE/d ln V was on average 1.0 eV from the measured one and its dE/dP 7 meV per GPa, though a soft crystal's error per GPa can be many times that."}, "notes": ["Its molecules, chains or layers are only weakly bound to one another, so the modulus, and any slope per GPa, is rough."], "caution": "Some of these results are doubtful; see the notes after them.", "structure": {"cell": {"a": 7.038, "b": 7.925, "c": 8.619, "alpha": 74.32, "beta": 86.18, "gamma": 91.18}, "sites": [["C", "2i", -0.0035, 0.4507, 0.1704], ["C", "2i", 0.0527, 0.3294, 0.0946], ["C", "2i", 0.0571, 0.3778, 0.9183], ["C", "2i", 0.1149, 0.2834, 0.6908], ["C", "2i", 0.1092, 0.1513, 0.1831], ["C", "2i", 0.3611, 0.8746, 0.8813], ["C", "2i", 0.38, 0.8852, 0.7173], ["C", "2i", 0.3864, 0.7049, 0.166], ["C", "2i", 0.4077, 0.7221, 0.9963], ["C", "2i", 0.43, 0.5545, 0.2754], ["C", "2i", 0.4476, 0.7455, 0.6643], ["C", "2i", 0.4759, 0.5779, 0.9429], ["C", "2i", 0.4974, 0.5907, 0.7747], ["H", "2i", 0.0066, 0.5792, 0.6989], ["H", "2i", 0.0278, 0.0508, 0.1477], ["H", "2i", 0.0876, 0.132, 0.3131], ["H", "2i", 0.2594, 0.1341, 0.152], ["H", "2i", 0.308, 0.9844, 0.9216], ["H", "2i", 0.3394, 1.003, 0.6303], ["H", "2i", 0.3311, 0.8142, 0.2062], ["H", "2i", 0.4058, 0.5407, 0.4037], ["H", "2i", 0.4644, 0.7553, 0.5361], ["N", "2i", 0.1107, 0.2569, 0.8478], ["N", "2i", 0.1231, 0.2854, 0.5545]], "relaxed_in": "r²SCAN+rVV10", "starting_structure": "a measured one from the Crystallography Open Database"}, "values": {"gap_slope_with_pressure_meV_per_GPa": 28.9, "gap_slope_with_log_volume_eV": -0.34, "least_direct_gap_slope_with_log_volume_eV": -0.42, "hydrostatic_bulk_modulus_GPa": 11.8}, "ground_state": {"method": "r²SCAN+rVV10", "program": "dft", "energy_above_hull_meV_per_atom": 216, "band_gap_eV": 0.64, "magnetic_order": "none"}, "notes_on_the_results": {"notes": ["With 2% less and more volume (steps of 0.02 in ln V), and the shape and atoms relaxed, the pressure changes by +0.25 and −0.22 GPa, which is a bulk modulus of 11.8 GPa. Each 1% of volume changes a by 0.44%, b by 0.24% and c by 0.29%, and the angles too.", "The r²SCAN+rVV10 gap changes by +7 meV when squeezed and by −7 meV when stretched, so dE/d ln V is −0.34 eV and dE/dP is 28.9 meV per GPa.", "The least direct gap changes by +8 meV when squeezed and by −8 meV when stretched, so its dE/d ln V is −0.42 eV and its dE/dP is 35.3 meV per GPa.", "A slope of under 1 eV in the volume is within the method's error, so even its sign is unsure.", "The remaining notes are on the crystal's structure and ground state.", "Its volume ends 7% smaller than in the measured structure from which it began. The calculation leaves out thermal and zero-point expansion.", "In our tests on crystals of molecules, so narrow a gap in r²SCAN+rVV10 was typically 25 to 40% narrower than HSE06's, which may itself be too narrow."]}, "run_times": {"this_property": ["r²SCAN+rVV10 relaxation in a fixed cell, 11 runs (48 atoms, 96 k-points): from 33 s (1 step) to 2.0 min (9 steps) on 16 vCPUs, summing to 11 min.", "r²SCAN+rVV10 single point with band energies, 3 runs (48 atoms, 48 k-points, bands at 52 k-points): 18 to 39 s each on 16 vCPUs (Intel Xeon), summing to 80 s.", "Together these used 3.4 vCPU-hours."]}}